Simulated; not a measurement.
{"formula": "RbPt2S3", "space_group": "R-3m", "property": "refractive index and optical absorption", "method": {"name": "r²SCAN by independent particles, moved to HSE06's gap, without excitons, local fields, phonons or spin–orbit coupling", "program": "dft", "known_error": "In our tests on 54 crystals with direct gaps over 1.2 eV, it missed the refractive index measured below the gap by 3% on average, while Abbe numbers were about a quarter too high, and absorption near the edge was often only half the measured."}, "notes": ["If p, d or f levels of Pt form a band edge, spin–orbit coupling mixes them, which can brighten a weak or forbidden transition, though not one that parity forbids, and can shrink the spread between polarisations.", "The onsets share the error of HSE06's gap. In our tests on nine compounds of Pd, Pt or Ir without moments, none an oxide, fluoride or chloride, HSE06 missed the measured gap by 0.3 eV on average, either way.", "Coordinates of k are in the reciprocal axes of the conventional cell.", "The remaining notes are on the crystal's structure and ground state.", "The gap in r²SCAN is typically 20 to 30% too narrow, by our tests.", "With spin–orbit coupling a gap in r²SCAN is usually too narrow, so it needn't be nearer the real one than the gap without."], "caution": "Some of these results are doubtful; see the notes after them.", "structure": {"cell": {"a": 7.096, "c": 20.192}, "sites": [["Rb", "6c", 0, 0, 0.194], ["Pt", "3a", 0, 0, 0], ["Pt", "9e", 0.5, 0, 0], ["S", "18h", 0.1628, 0.8372, 0.6086]], "relaxed_in": "r²SCAN", "starting_structure": "a calculated one from the Materials Cloud three-dimensional crystals database, as copied in the data set Massive Atomic Diversity"}, "values": {"refractive_index_at_long_wavelengths": 2.68, "electronic_permittivity": 7.21, "refractive_index_at_589_nm": 3.12, "refractive_index_at_589_nm_by_polarisation": {"across c": 3.38, "along c": 2.52}, "birefringence_at_long_wavelengths": 0.602, "birefringence_at_589_nm": 0.86, "abbe_number": null, "onset_of_direct_absorption_at_1_per_μm_eV": 2.21, "onset_above_band_gap_eV": 0.04, "onset_of_direct_absorption_at_10_per_μm_eV": 2.55, "direct_absorption_at_589_nm_per_μm": 0, "efficiency_of_an_ideal_solar_cell_0.5_μm_thick_by_direct_absorption_percent": 17.9}, "ground_state": {"method": "r²SCAN", "program": "dft", "energy_above_hull_meV_per_atom": 0, "magnetic_order": "none"}, "notes_on_the_results": {"notes": ["Every transition is moved up by 0.71 eV, which makes the least direct gap 2.17 eV, as in HSE06. That is also its band gap.", "The transition across r²SCAN's least direct gap, at the zone-boundary point k = (0, 0.5, 1), is weak: its Kane energy 2|p|²/m is 0.23 eV, as a mean over polarisations (0.07 across c and 0.56 along c). The first transition at that point whose mean Kane energy is 1 eV or more lies 0.37 eV higher.", "Some polarisation reaches 1 per μm at 2.17 eV, and at 2.27 eV all of them do, a spread of 0.09 eV. By axis, it is first reached at 2.27 eV across c and 2.17 eV along c.", "Up to 9 eV, the mean ε₂, smoothed, has peaks of 9.6 at 3.4 eV, 4.5 at 6.0 eV, 6.7 at 7.2 eV and 5.9 at 8.0 eV.", "The mean index rises by 0.6207 from 656 to 486 nm, for an Abbe number of 3.4, which doesn't count, since the crystal absorbs at or near those wavelengths.", "Sunlight (AM1.5G) offers 11.1 mA/cm² above the band gap of 2.17 eV, of which a film 500 nm thick on a mirror, with no reflection at its front, absorbs 10.4. With only the radiative loss of a perfect absorber with that gap, a film's efficiency would be 17.9%.", "Spin–orbit coupling, which is left out, narrows the least direct gap by 0.10 eV, and may move the onsets by as much. The absorption at 589 nm could then be much stronger."]}, "run_times": {"this_property": ["HSE06 single point with band energies (12 atoms, 4×4×4 k-mesh, bands at 1 k-point): 31 s on 16 vCPUs (AMD EPYC).", "r²SCAN single point with independent-particle optics, 2 runs (12 atoms, 4×4×4 k-mesh): 15 s (1 k-point for the optics, 39 empty bands) and 8.4 min (74 empty bands) on 4 vCPUs (AMD EPYC).", "Together these used 43 vCPU-minutes."]}}